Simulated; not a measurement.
{"formula": "Cu3O2F2", "space_group": "P2_1/c", "property": "lattice thermal conductivity", "of": {"temperature_K": 600}, "method": {"name": "the phonons' Boltzmann equation with three-phonon, four-phonon and isotope scattering but none by spins, and wave-like tunnelling between branches, on forces from r²SCAN", "program": "The DFT code, phono3py 4.13 and FourPhonon 1.3, with our own scripts for the force constants", "known_error": "In our tests near 300 K, some in PBEsol, crystals that were too anharmonic for this method or had imaginary modes came out at 0.3 to 4 times the measured value."}, "notes": ["The crystal is taken as perfectly ordered, and any mixing of its elements on one kind of site, as in a solid solution, would usually lower the conductivity, and greatly if their masses differ widely.", "The forces are those of the antiferromagnetic state that was calculated, at 0 K. Heat that the spins carry is left out, and so is their scattering of phonons. That scattering would lower the lattice's part, above all where the spins are disordered. In our test at 300 K, MnF₂, MnO and MnTe, and NiO and Fe₂O₃ with a U, came out at 0.7 to 1.4 times their measured conductivities, but Cr₂O₃ at 3.4 times.", "An element's sites are numbered in the order in which the structure lists them.", "Wavevectors q are in the reciprocal axes of the conventional cell.", "The remaining notes are on the crystal's structure and ground state.", "r²SCAN can choose the wrong magnetic order, or give one to a crystal that really has none."], "caution": "Some of these results are doubtful; see the notes after them.", "structure": {"cell": {"a": 5.567, "b": 6.03, "c": 5.291, "beta": 116.07}, "sites": [["Cu", "2a", 0, 0, 0], ["Cu", "4e", 0.4653, 0.1182, 0.7529], ["O", "4e", 0.3202, 0.1274, 0.0269], ["F", "4e", 0.2277, 0.6192, 0.8754]], "relaxed_in": "r²SCAN", "starting_structure": "a calculated one from the Materials Project"}, "values": {"conductivity_W_per_m_K": null}, "ground_state": {"method": "r²SCAN", "program": "dft", "energy_above_hull_meV_per_atom": 43, "magnetic_order": "antiferromagnetic"}, "notes_on_the_results": {"notes": ["The conductivity isn't settled, since at 600 K the calculated widths of its phonons are on average 8.8% of their frequencies, and we trust this perturbation theory only up to 8%. Without four-phonon scattering, whose calculated rates are unsure once they are so high, the mean width would be 5.3%. The fitted force constants give no imaginary phonon.", "The solution itself came to 2.01 W/(m K), as a mean over directions. That and the figures below may be far off, and count as no values. In our tests, crystals that were too anharmonic mostly came out at 0.4 to 0.9 times their measured conductivities, but CuI at 4 times. The force constants were fitted to the forces in 50 randomly displaced supercells, with Born charges found by perturbation theory with PBEsol+U, on the crystal as relaxed in that, with a U of 7 eV on Cu.", "By direction, the solution came to 2.41 W/(m K) along a, 1.89 along b and 1.74 along c, and its principal values are 1.69, 1.89 and 2.44. The lowest lies 11° from the normal to a and b.", "The heat capacity is 3.44 MJ/(m³ K). In displacements as large as classical thermal motion's, the cubic forces are 27% of the harmonic ones. The strongest bonds set that figure, which says little of a loosely held atom. Over all the modes, most of which carry little heat, the phonons' widths are on average 8.8% of their frequencies, and would be 5.3% without four-phonon scattering. Four-phonon collisions make 23% of the scattering of those that carry the heat.", "Half of the heat is carried by phonons below 48 cm⁻¹, and nine tenths below 156, in a spectrum that reaches 656 and whose widest gap runs from 337 to 386. Half is carried by free paths of over 13 nm, in modes that hold 0.67% of the heat capacity. Half is carried by phonons that are faster than 2.4 km/s, and half by those that live longer than 4.3 ps. These medians follow whichever modes still carry the heat, so more scattering can raise them.", "By frequency, in steps of 25 cm⁻¹ from zero, the shares of the heat are 16, 35, 21, 9, 5, 3, 2, 1, 2 and 1%, with 5% above 250. By branch, counted from the lowest at each wavevector, the first 6 carry 31, 32, 16, 3, 2 and 2%, and the other 36 together 14%.", "These are the 8 modes with the largest shares of the heat on this mesh of 567 wavevectors, each with its number of equivalent wavevectors, its frequency, speed and lifetime, and their joint share: branch 2 at q = (1/9, 0, −1/9), ×2, 22 cm⁻¹, 2.9 km/s, 36 ps, 3.2%; branch 2 at q = (1/9, 1/7, −1/9), ×4, 29 cm⁻¹, 2.7 km/s, 18 ps, 2.5%; branch 1 at q = (1/9, 0, 0), ×2, 16 cm⁻¹, 2.1 km/s, 52 ps, 2.4%; branch 1 at q = (0, 1/7, 0), ×2, 18 cm⁻¹, 2.4 km/s, 33 ps, 2.3%; branch 3 at q = (1/9, 0, −1/9), ×2, 40 cm⁻¹, 4.8 km/s, 8.7 ps, 2.2%; branch 2 at q = (0, 1/7, 1/9), ×4, 28 cm⁻¹, 2.5 km/s, 19 ps, 2.2%; branch 1 at q = (1/9, 1/7, −1/9), ×4, 27 cm⁻¹, 2.4 km/s, 19 ps, 2.2%; branch 3 at q = (0, 1/7, 0), ×2, 37 cm⁻¹, 4.5 km/s, 8.1 ps, 2.0%. The modes nearest Γ also stand for the longer waves that the mesh misses, so their shares, and those of the lowest frequencies, depend on the mesh. The four-phonon rates are sampled at random, so the lifetime and share of a mode that is scattered mostly that way can be far off.", "It would be 26% higher without four-phonon scattering, the same with one isotope of each element, and the same by relaxation times, which treat every collision as resisting the flow. Tunnelling between modes gives 25% of it, or 0.50 W/(m K), which is left out of the shares of the heat above. Our own correction for the longest sound waves, which phono3py's mesh samples poorly, gives 11% of the conductivity. In grains of 100 nm, whose walls scatter every phonon, it is 1.73 W/(m K), or 86% as much. That includes 0.50 W/(m K) of tunnelling, which was calculated again with the walls' scattering added to the modes' widths. Of the heat in those grains, tunnelling aside, half is carried below 55 cm⁻¹ and nine tenths below 186, and the lowest three branches carry 75%. With tunnelling, the conductivity within such a grain is 2.09 W/(m K) along a, 1.63 along b and 1.49 along c. Tunnelling isn't calculated again for the mean values without four-phonon scattering and with one isotope of each element, but is held at 0.50 W/(m K).", "By the fitted force constants, the lowest optical mode at Γ is 88 cm⁻¹, with 93% of its kinetic energy on Cu (50% on Cu2 and 42% on Cu1); and the lowest mode of the waves that double the cell, at q = (1/2, 0, 0), is 51 cm⁻¹, moving the atoms mostly along b, with 73% of its kinetic energy on Cu (73% on Cu2), 14% on F and 13% on O. A mode can be low because its atoms are heavy, so these shares needn't show which atom is held most loosely.", "At 600 K its phonons are strongly damped. Heat then also shifts their frequencies, which is left out, and can change the value by a third or more.", "A separate calculation of its harmonic spectrum, by frozen waves, found no imaginary mode at its own wavevectors.", "The remaining notes are on the crystal's structure and ground state.", "Without a U, the gap in r²SCAN of a compound with moments on an open d shell can be several times too narrow."]}, "run_times": {"this_property": ["Drawing of randomly displaced supercells: 2 s on 4 vCPUs (AMD EPYC).", "r²SCAN single point, 54 runs (spin-polarised): from 29 s (84 atoms, 2×2×2 k-mesh) to 3.0 min (140 atoms, 12 k-points) on 16 vCPUs (AMD EPYC), summing to 62 min.", "PBEsol+U single point, 2 runs (28 atoms, 36 k-points, spin-polarised): 19 to 21 s each on 4 vCPUs (AMD EPYC).", "PBEsol+U single point (28 atoms, 120 k-points, spin-polarised): 14 s on 16 vCPUs (AMD EPYC).", "PBEsol+U search for the lowest filling of the orbitals (28 atoms, 8 k-points, spin-polarised, light settings): 25 s on 4 vCPUs (AMD EPYC).", "PBEsol+U relaxation (28 atoms, 36 k-points, spin-polarised, 7 steps): 24 s on 16 vCPUs (AMD EPYC).", "PBEsol+U single point with band energies, 3 runs (28 atoms, 120 k-points, spin-polarised): from 27 s (bands at 39 k-points) to 35 s (bands at 73 k-points) on 16 vCPUs (AMD EPYC), summing to 96 s.", "PBEsol+U DFPT permittivity and Born charges with their ground state (28 atoms, 48 k-points, further k-points of its own for the field's response, spin-polarised): 63 s on 16 vCPUs (AMD EPYC).", "phono3py and FourPhonon, phonon Boltzmann transport with three-phonon scattering and randomly sampled four-phonon processes, after a fit of force constants to given forces (14 atoms, 567 three-phonon q-points): 7.0 min on 16 vCPUs (AMD EPYC).", "Together these used 19 vCPU-hours."]}}